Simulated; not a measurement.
{"material": "amorphous La₁O₀.₉₁N₀.₃₉ on GaAs", "family": "amorphous insulators on silicon, germanium and other cubic channels", "design": {"channel": "GaAs", "host": "La", "guest": null, "share": 0.2, "nitrogen": 0.3}, "what": "one periodic stack of amorphous La₁O₀.₉₁N₀.₃₉ and GaAs(001), with two interfaces", "formula": "Ga48La51As40N23O54", "method": "A stack is periodic, with two abrupt interfaces on GaAs(001), and has no native oxide, interlayer, hydrogen or fixed charge. Both of the channel's faces end in Ga. The insulator has just enough extra anions to take the electrons of the faces' cut bonds. The insulator was melted and quenched between the faces by the learned potential PET-MAD, with every mass set to 25 u, under restraints that keep the channel whole, its back bonds free of anions, the anions apart and the film unpolarised. Then r²SCAN relaxed it for up to about eight steps at one k-point, with the channel's inner planes held, and lined up the two sides by the potentials at their atoms. The insulator's edges are medians over 6 cells of the glass alone, which PET-MAD quenched and r²SCAN relaxed. They are from PBE0 with 1/ε∞ of exact exchange, in one snapshot of PET-MAD's zero-point and 300 K vibrations. The channel's edges are HSE06's at r²SCAN's lattice, with the valence edge raised as spin–orbit coupling raises r²SCAN's. The code is our DFT code, but for the channel's lattice and spin–orbit shift and the glass's ε∞, which are VASP's.", "check_against_measurements": {"summary": "This method failed its check, against internal photoemission from one group on 12 channels and photoemission from seven groups on silicon. Between channels, a change in the insulator's conduction edge over the channel's valence edge was 0.68 eV off (root mean square), where 0.5 was allowed and predicting no change gives 0.70. A change of insulator was 0.69 eV off for electrons, against 0.64, and 0.87 for holes, against 0.92. Without silica, both were about twice as far off as predicting no change. Against internal photoemission, the conduction edges of insulators other than silica lay 0.5 eV too low on silicon, on average, and 0.5 eV too high on germanium. Barriers for holes were 0.7 eV too high on average, and Al₂O₃'s and HfO₂'s on silicon 0.9 to 2.3 eV too high. Nine of the alloy channels weren't compared, SiGe among them. The channel's gap, which the barrier for electrons subtracts, is unchecked, as are the density, the permittivity and the bonds.", "properties": {}}, "caveats": ["The potential feels no long-range field, and it sets where the ions near the interface end up, and so the interface's dipole. Melting eight pairs again in r²SCAN moved their mean barriers by up to 0.7 eV, and the standard errors leave that out.", "A stack has a gap if r²SCAN gives it over 0.3 eV at its one k-point. The others are averaged in, and the mean is unsound if they are the majority.", "By our own rule, a cell is partly crystallised if its cations' strongest Bragg peak is over half a perfect crystal's. Glassy ones have 0.15 to 0.4 of it, and some lie between.", "The hybrid's gaps of these glasses can miss those of real films by about 2 eV either way. Silica's is 9.9 eV against a measured 8.9 (Afanas'ev and Stesmans, 2000)."], "against_photoemission": "This very pair wasn't compared. In the check's AlLaO₃ on GaAs, the insulator's conduction edge over the channel's valence edge is 0.48 eV above one group's measured value, and the barrier for holes is 0.13 eV below what follows from that group's gap of the insulator. Nitrogen moves the valence edge, and this design may miss by another amount.", "this_stack": {"electron_barrier_ev": 0.976, "hole_barrier_ev": 0.587, "r2scan_gap_at_one_k_point_ev": 1.323}, "mean_of_all_stacks": {"electron_barrier_ev": 0.807, "hole_barrier_ev": 0.76, "percent_with_a_gap": 70.0}, "partly_crystallised": false, "strongest_bragg_peak_of_the_cations": 0.253, "mean_atom_of_the_channel_faces": {"bonds_to_insulator_anions": 1.812, "bonds_to_insulator_cations": 0.0, "bonds_along_the_face": 0.0, "share_with_under_four_bonds": 0.188}, "largest_force_left_ev_angstrom": 0.197, "quench_ps": 13.8, "structure_from_learned_potential": {"lattice_angstrom": [[11.336, 0.0, 0.0], [0.0, 11.336, 0.0], [0.0, 0.0, 34.911]], "sites_fractional": [["Ga", 0.9922, 0.9753, 0.4213], ["Ga", 0.2588, 0.2798, 0.4015], ["Ga", 0.0491, 0.5642, 0.3977], ["Ga", 0.2486, 0.7543, 0.4023], ["Ga", 0.4462, 0.9736, 0.4212], ["Ga", 0.7444, 0.238, 0.394], ["Ga", 0.4882, 0.4896, 0.4143], ["Ga", 0.7489, 0.8105, 0.4055], ["As", 0.1181, 0.3889, 0.3636], ["As", 0.3676, 0.1208, 0.3699], ["As", 0.116, 0.8824, 0.3672], ["As", 0.3848, 0.6249, 0.3676], ["As", 0.6174, 0.3809, 0.3664], ["As", 0.8916, 0.1166, 0.3672], ["As", 0.6039, 0.9008, 0.3669], ["As", 0.8622, 0.6357, 0.3708], ["Ga", 0.9988, 0.2501, 0.3239], ["Ga", 0.2459, 0.0008, 0.3261], ["Ga", 0.9975, 0.7534, 0.3262], ["Ga", 0.256, 0.5052, 0.3243], ["Ga", 0.4952, 0.2454, 0.326], ["Ga", 0.7506, 0.0037, 0.3251], ["Ga", 0.5035, 0.7529, 0.3256], ["Ga", 0.7515, 0.5023, 0.3257], ["As", 0.125, 0.125, 0.2841], ["As", 0.375, 0.375, 0.2841], ["As", 0.125, 0.625, 0.2841], ["As", 0.375, 0.875, 0.2841], ["As", 0.625, 0.125, 0.2841], ["As", 0.875, 0.375, 0.2841], ["As", 0.625, 0.625, 0.2841], ["As", 0.875, 0.875, 0.2841], ["Ga", 0.0, 0.0, 0.2435], ["Ga", 0.25, 0.25, 0.2435], ["Ga", 0.0, 0.5, 0.2435], ["Ga", 0.25, 0.75, 0.2435], ["Ga", 0.5, 0.0, 0.2435], ["Ga", 0.75, 0.25, 0.2435], ["Ga", 0.5, 0.5, 0.2435], ["Ga", 0.75, 0.75, 0.2435], ["As", 0.125, 0.375, 0.203], ["As", 0.375, 0.125, 0.203], ["As", 0.125, 0.875, 0.203], ["As", 0.375, 0.625, 0.203], ["As", 0.625, 0.375, 0.203], ["As", 0.875, 0.125, 0.203], ["As", 0.625, 0.875, 0.203], ["As", 0.875, 0.625, 0.203], ["Ga", 0.0, 0.25, 0.1624], ["Ga", 0.25, 0.0, 0.1624], ["Ga", 0.0, 0.75, 0.1624], ["Ga", 0.25, 0.5, 0.1624], ["Ga", 0.5, 0.25, 0.1624], ["Ga", 0.75, 0.0, 0.1624], ["Ga", 0.5, 0.75, 0.1624], ["Ga", 0.75, 0.5, 0.1624], ["As", 0.125, 0.125, 0.1218], ["As", 0.375, 0.375, 0.1218], ["As", 0.125, 0.625, 0.1218], ["As", 0.375, 0.875, 0.1218], ["As", 0.625, 0.125, 0.1218], ["As", 0.875, 0.375, 0.1218], ["As", 0.625, 0.625, 0.1218], ["As", 0.875, 0.875, 0.1218], ["Ga", 0.0013, 0.9987, 0.0819], ["Ga", 0.2596, 0.2484, 0.0798], ["Ga", 0.0024, 0.4975, 0.0814], ["Ga", 0.251, 0.7473, 0.0816], ["Ga", 0.5065, 0.9964, 0.0803], ["Ga", 0.7536, 0.2461, 0.0803], ["Ga", 0.4999, 0.4965, 0.0794], ["Ga", 0.7471, 0.7488, 0.0807], ["As", 0.1288, 0.3742, 0.0388], ["As", 0.3928, 0.1235, 0.038], ["As", 0.1279, 0.8748, 0.0431], ["As", 0.3714, 0.6265, 0.0368], ["As", 0.6227, 0.3605, 0.0363], ["As", 0.8792, 0.1177, 0.0389], ["As", 0.628, 0.8708, 0.0373], ["As", 0.8782, 0.6258, 0.04], ["Ga", 0.0433, 0.2026, 0.0028], ["Ga", 0.2642, 0.9886, 0.0025], ["Ga", 0.9908, 0.7726, 0.0009], ["Ga", 0.2108, 0.5368, 0.9986], ["Ga", 0.546, 0.1891, 0.9887], ["Ga", 0.7683, 0.9819, 0.995], ["Ga", 0.472, 0.7783, 0.9968], ["Ga", 0.7722, 0.4767, 0.0045], ["La", 0.5167, 0.9585, 0.9228], ["La", 0.0483, 0.3234, 0.7353], ["O", 0.2142, 0.6923, 0.6732], ["O", 0.3787, 0.3676, 0.4258], ["O", 0.0125, 0.5963, 0.7941], ["N", 0.8893, 0.8992, 0.8191], ["O", 0.196, 0.7584, 0.8077], ["O", 0.8602, 0.9294, 0.6485], ["La", 0.5389, 0.4805, 0.9498], ["O", 0.0033, 0.1046, 0.5833], ["La", 0.3558, 0.8435, 0.6656], ["La", 0.0443, 0.2171, 0.8509], ["O", 0.691, 0.9317, 0.713], ["La", 0.333, 0.2806, 0.771], ["N", 0.5019, 0.0521, 0.466], ["O", 0.6462, 0.5895, 0.7329], ["La", 0.9706, 0.9841, 0.5248], ["O", 0.1002, 0.6553, 0.9766], ["O", 0.6679, 0.7712, 0.4536], ["O", 0.156, 0.5168, 0.596], ["La", 0.7647, 0.7276, 0.9356], ["La", 0.9731, 0.1077, 0.6576], ["N", 0.1586, 0.1004, 0.9787], ["N", 0.5386, 0.5117, 0.4659], ["O", 0.0043, 0.2806, 0.9568], ["O", 0.733, 0.2125, 0.4451], ["N", 0.8936, 0.6314, 0.8947], ["La", 0.5364, 0.2788, 0.4711], ["O", 0.4654, 0.2685, 0.9472], ["O", 0.5244, 0.2881, 0.7983], ["N", 0.3337, 0.857, 0.4385], ["La", 0.5331, 0.917, 0.5661], ["O", 0.8324, 0.6512, 0.6392], ["O", 0.6223, 0.3144, 0.5319], ["O", 0.9648, 0.3681, 0.8841], ["N", 0.056, 0.31, 0.6496], ["O", 0.3983, 0.8066, 0.887], ["La", 0.0033, 0.7668, 0.6656], ["N", 0.4918, 0.8102, 0.8027], ["N", 0.7757, 0.4603, 0.9523], ["La", 0.746, 0.006, 0.8494], ["La", 0.4393, 0.2797, 0.5746], ["O", 0.985, 0.1111, 0.7294], ["O", 0.1761, 0.1538, 0.8949], ["N", 0.2295, 0.2289, 0.7164], ["O", 0.8556, 0.7403, 0.7202], ["La", 0.7769, 0.2185, 0.5699], ["O", 0.4048, 0.565, 0.8276], ["O", 0.7738, 0.4205, 0.8022], ["La", 0.6611, 0.0388, 0.6541], ["O", 0.1324, 0.8362, 0.8976], ["O", 0.0209, 0.8073, 0.5965], ["N", 0.5815, 0.4854, 0.889], ["La", 0.2442, 0.4425, 0.4824], ["N", 0.6625, 0.0881, 0.9655], ["La", 0.8686, 0.9335, 0.7518], ["La", 0.3366, 0.6329, 0.5744], ["O", 0.1932, 0.962, 0.5248], ["La", 0.1371, 0.6721, 0.7438], ["La", 0.3212, 0.1685, 0.6598], ["La", 0.0478, 0.994, 0.929], ["O", 0.343, 0.3547, 0.6319], ["O", 0.7406, 0.9303, 0.5366], ["La", 0.2046, 0.4753, 0.6622], ["O", 0.061, 0.859, 0.7273], ["O", 0.4681, 0.0328, 0.6833], ["N", 0.8411, 0.3586, 0.7214], ["La", 0.1781, 0.9594, 0.5927], ["La", 0.8095, 0.227, 0.9338], ["N", 0.2756, 0.6314, 0.5129], ["La", 0.7105, 0.0097, 0.4735], ["La", 0.9922, 0.4953, 0.9361], ["N", 0.2759, 0.5137, 0.7559], ["O", 0.3588, 0.8415, 0.5972], ["O", 0.8557, 0.1479, 0.5112], ["La", 0.2093, 0.5183, 0.819], ["N", 0.0497, 0.0533, 0.465], ["N", 0.0597, 0.3946, 0.5122], ["La", 0.4776, 0.7164, 0.4727], ["La", 0.0028, 0.752, 0.8432], ["O", 0.3396, 0.0374, 0.777], ["N", 0.3566, 0.8801, 0.9715], ["La", 0.9719, 0.254, 0.4675], ["La", 0.8757, 0.4151, 0.655], ["La", 0.3242, 0.9007, 0.8296], ["O", 0.0291, 0.5306, 0.7026], ["O", 0.2513, 0.4858, 0.949], ["La", 0.1744, 0.026, 0.7334], ["O", 0.1774, 0.2593, 0.4476], ["N", 0.1419, 0.642, 0.432], ["La", 0.8503, 0.6952, 0.4741], ["O", 0.7164, 0.2492, 0.8752], ["O", 0.9866, 0.771, 0.5111], ["La", 0.5338, 0.6844, 0.8589], ["O", 0.4756, 0.7809, 0.7153], ["O", 0.9059, 0.0881, 0.8937], ["N", 0.8617, 0.885, 0.4376], ["N", 0.1912, 0.9899, 0.662], ["La", 0.4638, 0.6269, 0.7625], ["O", 0.5208, 0.725, 0.5365], ["O", 0.54, 0.6946, 0.9546], ["O", 0.8888, 0.389, 0.583], ["La", 0.245, 0.2588, 0.9448], ["La", 0.8174, 0.7958, 0.5904], ["La", 0.1746, 0.7822, 0.4852], ["La", 0.1077, 0.2894, 0.5837], ["La", 0.2646, 0.0924, 0.4803], ["O", 0.6685, 0.8503, 0.8928], ["La", 0.8421, 0.55, 0.7525], ["O", 0.6261, 0.8569, 0.6207], ["O", 0.4722, 0.4856, 0.5716], ["La", 0.9978, 0.5487, 0.5539], ["La", 0.6245, 0.5249, 0.5332], ["La", 0.2673, 0.7335, 0.9315], ["La", 0.5277, 0.9569, 0.7535], ["La", 0.7833, 0.4613, 0.8654], ["O", 0.5026, 0.071, 0.8714], ["O", 0.7094, 0.0692, 0.7851], ["N", 0.8874, 0.8737, 0.9701], ["O", 0.36, 0.2711, 0.5093], ["La", 0.6832, 0.7362, 0.6872], ["O", 0.794, 0.2015, 0.6387], ["O", 0.269, 0.152, 0.5893], ["N", 0.1555, 0.3127, 0.8049], ["La", 0.7059, 0.2702, 0.7664], ["O", 0.577, 0.1144, 0.5916], ["O", 0.8035, 0.6283, 0.5361], ["La", 0.5233, 0.2748, 0.8643]]}, "structure_after_r2scan": {"lattice_angstrom": [[11.336, 0.0, 0.0], [0.0, 11.336, 0.0], [0.0, 0.0, 34.911]], "sites_fractional": [["Ga", 0.9822, 0.9721, 0.4212], ["Ga", 0.2573, 0.275, 0.4007], ["Ga", 0.0485, 0.5624, 0.3979], ["Ga", 0.2468, 0.753, 0.4013], ["Ga", 0.4371, 0.9713, 0.42], ["Ga", 0.7386, 0.24, 0.3921], ["Ga", 0.4876, 0.4845, 0.4132], ["Ga", 0.746, 0.8044, 0.4061], ["As", 0.1197, 0.3883, 0.3627], ["As", 0.3644, 0.1177, 0.3683], ["As", 0.1103, 0.8803, 0.3673], ["As", 0.3868, 0.6266, 0.367], ["As", 0.6138, 0.3821, 0.364], ["As", 0.8902, 0.1193, 0.3669], ["As", 0.6063, 0.9, 0.3658], ["As", 0.8619, 0.6357, 0.3709], ["Ga", 0.0004, 0.2513, 0.3239], ["Ga", 0.2424, 0.9975, 0.3259], ["Ga", 0.9954, 0.7514, 0.326], ["Ga", 0.2577, 0.5068, 0.3245], ["Ga", 0.4922, 0.2418, 0.3256], ["Ga", 0.7498, 0.0026, 0.3251], ["Ga", 0.5058, 0.7543, 0.3254], ["Ga", 0.753, 0.5035, 0.3256], ["As", 0.125, 0.125, 0.2841], ["As", 0.375, 0.375, 0.2841], ["As", 0.125, 0.625, 0.2841], ["As", 0.375, 0.875, 0.2841], ["As", 0.625, 0.125, 0.2841], ["As", 0.875, 0.375, 0.2841], ["As", 0.625, 0.625, 0.2841], ["As", 0.875, 0.875, 0.2841], ["Ga", 0.0, 0.0, 0.2435], ["Ga", 0.25, 0.25, 0.2435], ["Ga", 0.0, 0.5, 0.2435], ["Ga", 0.25, 0.75, 0.2435], ["Ga", 0.5, 0.0, 0.2435], ["Ga", 0.75, 0.25, 0.2435], ["Ga", 0.5, 0.5, 0.2435], ["Ga", 0.75, 0.75, 0.2435], ["As", 0.125, 0.375, 0.203], ["As", 0.375, 0.125, 0.203], ["As", 0.125, 0.875, 0.203], ["As", 0.375, 0.625, 0.203], ["As", 0.625, 0.375, 0.203], ["As", 0.875, 0.125, 0.203], ["As", 0.625, 0.875, 0.203], ["As", 0.875, 0.625, 0.203], ["Ga", 0.0, 0.25, 0.1624], ["Ga", 0.25, 0.0, 0.1624], ["Ga", 0.0, 0.75, 0.1624], ["Ga", 0.25, 0.5, 0.1624], ["Ga", 0.5, 0.25, 0.1624], ["Ga", 0.75, 0.0, 0.1624], ["Ga", 0.5, 0.75, 0.1624], ["Ga", 0.75, 0.5, 0.1624], ["As", 0.125, 0.125, 0.1218], ["As", 0.375, 0.375, 0.1218], ["As", 0.125, 0.625, 0.1218], ["As", 0.375, 0.875, 0.1218], ["As", 0.625, 0.125, 0.1218], ["As", 0.875, 0.375, 0.1218], ["As", 0.625, 0.625, 0.1218], ["As", 0.875, 0.875, 0.1218], ["Ga", 0.0023, 0.9977, 0.082], ["Ga", 0.2601, 0.2485, 0.0795], ["Ga", 0.0032, 0.496, 0.0819], ["Ga", 0.2513, 0.7464, 0.0813], ["Ga", 0.5072, 0.9954, 0.0805], ["Ga", 0.7552, 0.2445, 0.0803], ["Ga", 0.4993, 0.4956, 0.079], ["Ga", 0.7465, 0.749, 0.0811], ["As", 0.1264, 0.372, 0.0394], ["As", 0.3935, 0.1226, 0.0386], ["As", 0.1287, 0.8745, 0.043], ["As", 0.3693, 0.6237, 0.0367], ["As", 0.6211, 0.3577, 0.0374], ["As", 0.8798, 0.1147, 0.0394], ["As", 0.6267, 0.869, 0.0376], ["As", 0.8788, 0.626, 0.0421], ["Ga", 0.0429, 0.2017, 0.0028], ["Ga", 0.2656, 0.9888, 0.0026], ["Ga", 0.9887, 0.7704, 0.002], ["Ga", 0.2067, 0.5327, 0.9985], ["Ga", 0.5474, 0.1879, 0.9894], ["Ga", 0.7683, 0.9797, 0.9953], ["Ga", 0.4722, 0.7738, 0.9968], ["Ga", 0.7708, 0.4773, 0.0071], ["La", 0.5127, 0.9616, 0.923], ["La", 0.0291, 0.309, 0.7386], ["O", 0.2092, 0.6753, 0.6738], ["O", 0.3763, 0.3644, 0.4245], ["O", 0.0043, 0.5915, 0.7961], ["N", 0.8977, 0.9038, 0.8209], ["O", 0.1959, 0.7534, 0.8079], ["O", 0.8515, 0.9158, 0.651], ["La", 0.5486, 0.4742, 0.948], ["O", 0.9897, 0.0894, 0.5828], ["La", 0.3492, 0.8298, 0.6664], ["La", 0.0303, 0.2086, 0.8488], ["O", 0.6828, 0.9205, 0.7134], ["La", 0.328, 0.2812, 0.7694], ["N", 0.4892, 0.0596, 0.4627], ["O", 0.6439, 0.5844, 0.7403], ["La", 0.9592, 0.9739, 0.5233], ["O", 0.0966, 0.6532, 0.9779], ["O", 0.6346, 0.7896, 0.448], ["O", 0.135, 0.5, 0.5963], ["La", 0.7653, 0.7231, 0.9344], ["La", 0.9606, 0.0955, 0.6579], ["N", 0.1599, 0.1013, 0.9788], ["N", 0.5352, 0.5085, 0.4649], ["O", 0.9982, 0.2762, 0.9575], ["O", 0.7231, 0.2149, 0.4427], ["N", 0.8957, 0.6255, 0.8937], ["La", 0.525, 0.2754, 0.4712], ["O", 0.4649, 0.2649, 0.9487], ["O", 0.5292, 0.2879, 0.7949], ["N", 0.323, 0.8589, 0.4377], ["La", 0.5227, 0.8948, 0.5668], ["O", 0.824, 0.6382, 0.6441], ["O", 0.6091, 0.3017, 0.5335], ["O", 0.9545, 0.3597, 0.8857], ["N", 0.0448, 0.2951, 0.6496], ["O", 0.397, 0.805, 0.8894], ["La", 0.0029, 0.7551, 0.6685], ["N", 0.4885, 0.8059, 0.806], ["N", 0.7769, 0.4627, 0.9553], ["La", 0.746, 0.0008, 0.85], ["La", 0.4275, 0.2625, 0.5745], ["O", 0.9719, 0.1029, 0.7341], ["O", 0.1611, 0.1472, 0.8946], ["N", 0.215, 0.2218, 0.7174], ["O", 0.8515, 0.728, 0.7235], ["La", 0.7689, 0.2038, 0.5694], ["O", 0.3981, 0.5577, 0.8325], ["O", 0.8325, 0.37, 0.8003], ["La", 0.6488, 0.0251, 0.654], ["O", 0.1348, 0.8354, 0.8975], ["O", 0.0172, 0.7908, 0.6007], ["N", 0.5959, 0.4785, 0.8874], ["La", 0.2347, 0.434, 0.4816], ["N", 0.6637, 0.0873, 0.9662], ["La", 0.8621, 0.9237, 0.7532], ["La", 0.3031, 0.6127, 0.5777], ["O", 0.1837, 0.9421, 0.5241], ["La", 0.1339, 0.6629, 0.7468], ["La", 0.306, 0.1549, 0.6605], ["La", 0.0455, 0.9934, 0.9293], ["O", 0.3267, 0.3398, 0.6315], ["O", 0.7465, 0.8979, 0.5298], ["La", 0.1904, 0.4561, 0.6651], ["O", 0.0585, 0.85, 0.729], ["O", 0.4563, 0.0235, 0.6843], ["N", 0.8243, 0.3472, 0.717], ["La", 0.1683, 0.9444, 0.5926], ["La", 0.8059, 0.2282, 0.9315], ["N", 0.2612, 0.6242, 0.5143], ["La", 0.6979, 0.0162, 0.4694], ["La", 0.9898, 0.4917, 0.9368], ["N", 0.273, 0.5031, 0.7597], ["O", 0.3503, 0.8207, 0.597], ["O", 0.8401, 0.1346, 0.509], ["La", 0.2047, 0.506, 0.8218], ["N", 0.0454, 0.0446, 0.4648], ["N", 0.0497, 0.3799, 0.5092], ["La", 0.4559, 0.7074, 0.4704], ["La", 0.0073, 0.7508, 0.8437], ["O", 0.3328, 0.028, 0.7776], ["N", 0.3586, 0.8794, 0.9722], ["La", 0.9653, 0.245, 0.4658], ["La", 0.8645, 0.4037, 0.6534], ["La", 0.3211, 0.9006, 0.8321], ["O", 0.0209, 0.5168, 0.7055], ["O", 0.2366, 0.4777, 0.9486], ["La", 0.1676, 0.018, 0.7355], ["O", 0.1744, 0.2499, 0.4455], ["N", 0.1567, 0.6294, 0.4293], ["La", 0.777, 0.728, 0.4933], ["O", 0.7153, 0.237, 0.8701], ["O", 0.9688, 0.7471, 0.5139], ["La", 0.5319, 0.6837, 0.8609], ["O", 0.4658, 0.769, 0.7174], ["O", 0.8982, 0.0815, 0.8961], ["N", 0.8498, 0.8877, 0.4384], ["N", 0.1836, 0.9742, 0.662], ["La", 0.4568, 0.622, 0.7665], ["O", 0.5494, 0.7206, 0.5281], ["O", 0.5409, 0.6877, 0.9556], ["O", 0.8805, 0.3701, 0.5822], ["La", 0.2441, 0.2542, 0.9418], ["La", 0.8132, 0.7785, 0.5961], ["La", 0.1491, 0.7665, 0.4843], ["La", 0.0972, 0.2779, 0.5847], ["La", 0.2563, 0.0816, 0.4814], ["O", 0.6656, 0.8493, 0.8936], ["La", 0.8432, 0.5345, 0.7509], ["O", 0.6157, 0.8406, 0.6218], ["O", 0.4509, 0.4763, 0.5726], ["La", 0.9814, 0.5345, 0.5511], ["La", 0.6054, 0.5115, 0.536], ["La", 0.2642, 0.7324, 0.9326], ["La", 0.5213, 0.9501, 0.755], ["La", 0.7949, 0.4561, 0.8595], ["O", 0.4796, 0.0739, 0.873], ["O", 0.701, 0.0496, 0.7855], ["N", 0.8851, 0.8694, 0.9711], ["O", 0.3495, 0.266, 0.5102], ["La", 0.6775, 0.7252, 0.6912], ["O", 0.7817, 0.1836, 0.6376], ["O", 0.2605, 0.1358, 0.588], ["N", 0.1604, 0.3021, 0.8082], ["La", 0.7126, 0.2506, 0.7655], ["O", 0.5686, 0.0908, 0.5894], ["O", 0.7838, 0.6115, 0.549], ["La", 0.5235, 0.2745, 0.8607]]}, "definitions": "The barrier for holes is the channel's valence edge less the insulator's, and that for electrons is the insulator's conduction edge less the channel's. By our own rule, the glass's valence edge passes over one filled level for every 20 anions, which in oxides usually puts it 0.2 to 0.7 eV under the highest, and with nitrogen can put it further. Its conduction edge passes over up to as many empty levels that are spread over fewer than ten atoms.", "run_times": ["r²SCAN and HSE06 on the channel's crystal in our DFT code (8 atoms): 46 s on 16 vCPUs (Intel Xeon).", "melt, quench and vibrations of the glass with PET-MAD, 6 runs (92 atoms): 809 to 1,671 s each on 4 vCPUs (AMD EPYC, Intel Xeon).", "r²SCAN relaxation of the glass in our DFT code, 6 runs (92 atoms): 412 to 1,314 s each on 16 vCPUs (AMD EPYC).", "levels of the glass in our DFT code, once with HSE06 and twice with dielectric-dependent PBE0, 6 runs (92 atoms): 327 to 481 s each on 16 vCPUs (AMD EPYC).", "melt and quench of the insulator on the channel with PET-MAD, 10 runs (216 atoms): 580 to 2,804 s each on 16 vCPUs (AMD EPYC, Intel Xeon).", "r²SCAN relaxation of the stack in our DFT code, 10 runs (216 atoms): 360 to 957 s each on 16 vCPUs (AMD EPYC, Intel Xeon)."]}